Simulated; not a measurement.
{"fragment": "N", "formula": "N", "covered_by": "N*, 15 in the cell, or 12.1 a nm²", "face": "tetragonal WSi₂(112)", "about": "Part of a network of reactions for the thermal atomic layer deposition of WSi2 on itself. The slab was cut from the crystal at rev-vdW-DF2's lattice (a = 3.226, c = 7.858 Å), and is 8.4 Å thick, with its lowest 57% of atoms held and Si outermost. In rev-vdW-DF2 it had the lowest surface energy of 19 endings of 9 low-index faces that aren't polar, each in its smallest cell, at chemical potentials midway between those of the film's equilibria with its two neighbouring solids. In rev-vdW-DF2's tests of this slab with Cl, CO and an adatom, a finer k-mesh than the energies' moved an energy of adsorption by up to 0.005 eV (0.3%), a wider cell (where the site was the same) by 0.04 eV (2.4%), and more held layers by 0.09 eV (5.5%), where the percentages are of those energies' mean size. Its outer atoms shift off their symmetric places, in patterns that lie within 0.02 eV a cell of one another. The film is taken to be this form of the crystal, though it may grow in another, or be amorphous.", "method": "Plane-wave PAW DFT in our DFT code. rev-vdW-DF2 made the structures and vibrations, from starts that learned potentials proposed, and r²SCAN+rVV10, optB88-vdW and RPBE are single points on those structures. optB88-vdW is close kin to rev-vdW-DF2, so their agreement shows little. RPBE has no dispersion, so it binds large fragments too weakly, to the slab and to each other. A star marks what is adsorbed. Energies are electronic, with no zero-point energy unless they say so. PET-MAD ran with D3 dispersion. The slab is W24Si60, with its lowest 48 atoms held, in a cell of 1.24 nm² by 22.5 Å, with a dipole correction. Its k-mesh is 2×2 shifted for structures and 3×3 for energies, which are extrapolated from a Gaussian smearing of 0.2 eV. Each energy had a search for lower electronic states. rev-vdW-DF2's also tested for a magnet, and the other methods have spin only where it found one. In a bond or a structure the slab's atoms are marked (s) and the layer's (l), and z is from the slab's highest atom under the layer alone. Atoms count as bonded within 1.22 times the sum of their covalent radii plus 0.1 Å, and hollows of different stacking aren't told apart. Wavenumbers are with the slab held still, so by the reduced mass the stretch of a bond to one of its atoms is too low, by up to about half where that atom is much the lighter. The layer is held still too, so the stretch of a heavy atom's bond to one of its light atoms can be several times too low. The layer's copies are spectators, and whatever the equation names is added to them. Every structure has that same count, which stay whole on the slab but are arranged anew, and its energy is taken against the layer alone, as its own search arranged it, which needn't be the lowest way. What is added can squeeze the spectators into the rest of a small cell, which can cost more than on a wide face at this coverage. Only a metal atom that is added, bare or in a complex, may bond to spectators, and not if one of its ligands is their like. Any other bond to one counts as another species, and so as another step. Whether such a layer would form, or last at a process's temperature, isn't tested here.", "the_layer_alone_in_rev-vdW-DF2": {"copies_by_their_bonds": {"N to 2 Si and 1 W": 11, "N to 3 Si": 2, "N to 3 Si and 1 W": 2}, "copies_under_a_slab_atom": 2, "it_rebuilds_the_face": "It moves atoms of the slab by up to about 1.5 Å."}, "known_errors": ["Against 9 binding energies of H, O and small molecules on Ru, Rh and Ir, derived from measurements, the mean absolute error was 0.33 eV (29% of the mean size) in rev-vdW-DF2, 0.49 (43%) in r²SCAN+rVV10, 0.33 (29%) in optB88-vdW and 0.29 (25%) in RPBE. In rev-vdW-DF2, all of them were too strong. RPBE's error is mostly that of NH₃ and two alkanes, which it binds too weakly or not at all. In rev-vdW-DF2, 7 differences between them of over 0.2 eV (0.61 on average) were 25% off, and 100% had the right sign. So rev-vdW-DF2 missed our pass mark (0.2 eV and 25%, with differences under 50% off and 85% right in sign). Trends between faces are barely tested. No measured case had a halogen, a precursor or a large ligand, or was on Mo or a compound.", "That check is of clean faces. Among spectators only two values were checked, water's binding among O on Ru and CO's barrier to burning among O on Rh (with 0.44 of a layer, against the measured 0.5), and the mean absolute error was 0.18 eV (20% of the mean size) in rev-vdW-DF2, 0.33 (37%) in r²SCAN+rVV10, 0.18 (21%) in optB88-vdW and 0.27 (30%) in RPBE. These are too few for a pass.", "A lower arrangement may exist. A fragment that is no step's reactant has seldom had such a start.", "Of 161 random states and tops on covered faces, a search twice as long from another seed found one lower by over 0.1 eV for 29 (18%), by 1.12 eV at most, and only a higher one for 25. It found one for 1 of the 2 that had none.", "In 14 random cases with no spin in the narrower cells, VASP's r²SCAN+rVV10 gave the saddles' heights over their two ends within 0.008 eV of this program's on average (1.0% of their mean size), and 0.04 eV at worst."], "search": "The learned potential PET-MAD relaxed 124 starts, and then 64 changes to the lowest. Some were set aside, as two spectators came within bonding distance (38 starts); it bonded to a spectator (13 starts); one of the slab's atoms left its site (5 starts); a spectator rose out of contact with the slab (2 starts). Another learned potential relaxed the lowest again. DFT relaxed 2 of the proposed structures.", "reaction": "NH3(g) → N* + 1.5 H2(g)", "its_energy_eV": {"covered": {"rev-vdW-DF2": -0.3, "r²SCAN+rVV10": -0.42, "optB88-vdW": -0.54, "RPBE": 0.44, "range": "0.98 eV, 231% of their mean size (0.24 eV without RPBE)", "signs": "differ, but only by RPBE's"}, "clean": {"rev-vdW-DF2": -0.13, "r²SCAN+rVV10": -0.04, "optB88-vdW": -0.23, "RPBE": 0.26}}, "rise_from_the_clean_face_eV": {"rev-vdW-DF2": -0.17, "r²SCAN+rVV10": -0.38, "optB88-vdW": -0.31, "RPBE": 0.18, "range": "0.56 eV, 215% of their mean size (0.21 eV without RPBE)", "signs": "differ, but only by RPBE's"}, "in_rev-vdW-DF2": {"bonded": "N to 2 Si and 1 W", "bonded_on_the_clean_face": "N to 2 Si and 1 W", "bonds_to_the_slab_Å": {"N1–Si(s)": [1.7, 1.7], "N1–W(s)": [2.25]}, "bader_charge_e": -2.0, "work_function_eV": {"the_layer_alone": 5.11, "with_it": 4.93}, "wavenumbers_cm-1": "342 536 875", "to_the_nearest_spectators_Å": ["N1–N(l) 2.67", "N1–N(l) 2.85", "N1–N(l) 3.09"], "structure_Å": "N1 0.00 0.00 -0.67; W(s) 0.20 -1.66 -2.16; Si(s) -0.91 1.39 -1.04; Si(s) 1.69 0.09 -0.74; N(l) 2.10 -1.62 -0.99; N(l) 0.07 -2.77 0.01; N(l) -0.75 2.98 -0.37"}, "notes_on_the_results": {"doubts": ["N*, with the layer, moves an atom of the slab by about 1.89 Å, so it doesn't simply lie on the face as that was cut."]}, "run_times": ["a search for a fragment's layers with the learned potential PET-MAD (102 atoms): 2,433 s on 16 vCPUs (AMD EPYC).", "anneals by molecular dynamics, and relaxations with a learned potential, and not DFT, 2 runs (99 to 100 atoms): 114 to 121 s each on one shared H100.", "relaxations with a learned potential, and not DFT, 3 runs (99 to 100 atoms): 1 s each on one shared H100.", "rev-vdW-DF2 relaxation of a slab in our DFT code, 10 runs (99 to 100 atoms): 45 to 154 s each on 16 vCPUs (AMD EPYC, Intel Xeon).", "rev-vdW-DF2 single point on a slab in our DFT code, with a search for lower electronic states, 4 runs (99 to 100 atoms): 40 to 353 s each on 16 vCPUs (AMD EPYC, Intel Xeon).", "a search for a fragment's poses with the learned potential PET-MAD (85 atoms): 73 s on 16 vCPUs (AMD EPYC).", "a search for a fragment's poses among spectators with the learned potential PET-MAD (100 atoms): 709 s on 16 vCPUs (AMD EPYC).", "r²SCAN+rVV10 single point on a slab in our DFT code, with a search for lower electronic states, 2 runs (99 to 100 atoms): 146 to 298 s each on 16 vCPUs (AMD EPYC, Intel Xeon).", "optB88-vdW single point on a slab in our DFT code, with a search for lower electronic states, 2 runs (99 to 100 atoms): 41 to 68 s each on 16 vCPUs (AMD EPYC, Intel Xeon).", "RPBE single point on a slab in our DFT code, with a search for lower electronic states, 2 runs (99 to 100 atoms): 42 to 45 s each on 16 vCPUs (AMD EPYC, Intel Xeon).", "rev-vdW-DF2 force constants of an adsorbate by finite differences in our DFT code (100 atoms): 140 s on 16 vCPUs (Intel Xeon)."]}